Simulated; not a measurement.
{"formula": "FeNi3", "space_group": "Pm-3m", "property": "the elastic constants, and the bulk, shear and Young's moduli", "method": {"name": "small strains, starting from the crystal as relaxed in r²SCAN", "program": "our DFT code", "run_in": "r²SCAN", "as_run": ["Our DFT code strained the relaxed crystal, in r²SCAN."], "in_general": "The cell is strained slightly along each independent direction, its atoms are relaxed, and the elastic constants are read from the stresses, in the ground state's own method and magnetic order. The moduli are Hill's means for a dense polycrystal at 0 K. They say how a perfect crystal gives at first, and nothing of when it yields or breaks. Our DFT code, VASP or ABINIT gives the forces and stresses, and our own scripts fit the constants to them. Outside our DFT code they also relax the atoms, and they correct VASP's stress for its cutoff."}, "notes": ["Our DFT code strained the relaxed crystal, in r²SCAN."], "values": {"bulk_modulus_in_GPa": 210, "shear_modulus_in_GPa": 105, "Young's_modulus_in_GPa": 270}, "structure": {"cell": {"a": 3.514}, "sites": [["Fe", "1a", 0, 0, 0], ["Ni", "3c", 0, 0.5, 0.5]], "relaxed_in": "r²SCAN", "starting_structure": "a measured one from the Crystallography Open Database"}, "notes_on_the_results": {"notes": ["Elastic constants in GPa (atoms relaxed under strains of about 2%): C₁₁ = 296, C₁₂ = 167, C₄₄ = 146.", "A polycrystal, by Hill's mean: bulk modulus 210 GPa, shear modulus 105 GPa, Young's modulus 270 GPa, Poisson's ratio 0.29."]}, "run_times": {"this_calculation": ["Our DFT code, r²SCAN relaxation in a fixed cell for the elastic constants, 3 runs (4 atoms, 21×21×21 k-mesh, spin-polarised, 1 step): 13 s to 1.9 min each on 16 vCPUs, summing to 3.7 min."]}}